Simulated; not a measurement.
{"formula": "Sc2Ir5Sb", "space_group": "Pbam", "property": "electric field gradients and quadrupole couplings", "method": {"name": "r²SCAN", "program": "dft", "known_error": "These runs use's own PAW data, which differ from the ground state's."}, "notes": ["The gradients are for atoms at rest. Vzz is the tensor's principal value of largest size. A coupling is the size of eQVzz/h, for the isotope's tabulated quadrupole moment Q (Stone, IAEA, INDC(NDS)-0833, 2021). A site's number counts its element's sites in the structure's order.", "Spin–orbit coupling is left out, which can move the gradients at and beside Ir and Sb. In our tests it moved some heavy elements' by next to nothing, and Bi's in Bi₂Se₃ by over half."], "caution": "Some of these results are doubtful; see the notes after them.", "structure": {"cell": {"a": 5.568, "b": 11.067, "c": 4.091}, "sites": [["Sc", "4g", 0.1983, 0.1384, 0], ["Ir", "2b", 0, 0, 0.5], ["Ir", "4g", 0.2134, 0.3814, 0], ["Ir", "4h", 0.0422, 0.7534, 0.5], ["Sb", "2d", 0, 0.5, 0.5]], "relaxed_in": "r²SCAN", "starting_structure": "a guess, made by putting other elements into another crystal's structure, and relaxing or resizing it with learned potentials"}, "values": {"sites": {"Sc": {"Vzz_1e21_V_per_m2": -1.53, "asymmetry": 0.23, "isotope": "45Sc", "quadrupole_coupling_size_MHz": 8.14, "highest_NQR_line_MHz": 1.74}, "Ir1": {"Vzz_1e21_V_per_m2": 14.9, "asymmetry": 0.13, "Vzz_axis": "at 68° to its shortest bond (to Ir)", "isotope": "191Ir", "quadrupole_coupling_size_MHz": 294, "highest_NQR_line_MHz": 147}, "Ir2": {"Vzz_1e21_V_per_m2": 15.4, "asymmetry": 0.15, "Vzz_axis": "at 43° to its shortest bond (to Sc)", "isotope": "191Ir", "quadrupole_coupling_size_MHz": 304, "highest_NQR_line_MHz": 152}, "Ir3": {"Vzz_1e21_V_per_m2": 7.58, "asymmetry": 0.76, "Vzz_axis": "at 54° to its shortest bond (to Sc)", "isotope": "191Ir", "quadrupole_coupling_size_MHz": 150, "highest_NQR_line_MHz": 81.7}, "Sb": {"Vzz_1e21_V_per_m2": -8.87, "asymmetry": 0.59, "isotope": "121Sb", "quadrupole_coupling_size_MHz": 117, "highest_NQR_line_MHz": 33.0}}}, "ground_state": {"method": "r²SCAN", "program": "dft", "energy_above_hull_meV_per_atom": 0, "magnetic_order": "none"}, "notes_on_the_results": {"notes": ["By Löwdin's projections in the DFT code, Ir1's d orbitals hold 8.09 electrons, and dxy + dx²−y² − (dxz + dyz)/2 − dz² is −0.11, with z along the axis of Vzz; Ir2's d orbitals hold 8.11 electrons, and dxy + dx²−y² − (dxz + dyz)/2 − dz² is −0.05, with z along the axis of Vzz; Ir3's d orbitals hold 8.03 electrons, and dxy + dx²−y² − (dxz + dyz)/2 − dz² is −0.04, with z along the axis of Vzz. These counts move charge from anions to cations, so they compare only between sites with like neighbours, and to about 0.03 electron. A positive imbalance makes Vzz more positive, but uneven p orbitals, which aren't counted, often outweigh it.", "The gradient at Ir1, Ir2 and Ir3 is less sure than the known error says.", "At Sc and Sb, a coarser mesh of k-points may change the gradient by up to a quarter, or by 0.04 × 10²¹ V/m² where it is small."]}, "run_times": {"this_property": ["r²SCAN single point with electric field gradients (16 atoms, 704 k-points): 3.2 min on 4 vCPUs (Intel Xeon).", "r²SCAN single point with electric field gradients on a coarser k-mesh as a check (16 atoms, 378 k-points): 65 s on 4 vCPUs (Intel Xeon).", "r²SCAN single point (16 atoms, 378 k-points): 27 s on 16 vCPUs (AMD EPYC).", "Together these used 24 vCPU-minutes."]}}